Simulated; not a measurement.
{"formula": "La3SbO3", "space_group": "C2/m", "property": "Mössbauer parameters", "of": {"nucleus": "121Sb"}, "method": {"name": "r²SCAN", "program": "dft", "known_error": "In our tests its isomer shifts missed 16 measured ones by 0.5 mm/s on average, and its quadrupole couplings missed 83 measured ones of various elements, three of them Sb's, by 10% in the median."}, "notes": ["The parameters are for atoms at rest. The coupling is eQVzz, for a tabulated quadrupole moment Q of −543 mb (Stone, IAEA, INDC(NDS)-0833, 2021).", "The isomer shift is against InSb, from the density at the nucleus by a straight line that is fitted to measured shifts. In our tests that line put InSb itself at +0.47 mm/s, and not at zero. How well it ranks similar crystals hasn't been tested.", "Spin–orbit coupling is left out, which can move the gradients at and beside Sb. In our tests it moved some heavy elements' by next to nothing, and Bi's in Bi₂Se₃ by over half."], "values": {"sites": {"Sb": {"isomer_shift_mm_per_s": 1.25, "quadrupole_coupling_mm_per_s": -1.62, "Vzz_1e21_V_per_m2": 3.7, "asymmetry": 0.28, "Vzz_axis": "at 68° to its shortest bond (to La)"}}}, "structure": {"cell": {"a": 13.896, "b": 4.123, "c": 12.378, "beta": 118.66}, "sites": [["La", "4i", 0.1192, 0, 0.4443], ["La", "4i", 0.128, 0, 0.8989], ["La", "4i", 0.3463, 0, 0.7934], ["Sb", "4i", 0.377, 0, 0.3171], ["O", "4i", 0.0639, 0, 0.2022], ["O", "4i", 0.3105, 0, 0.5891], ["O", "4i", 0.3393, 0, 0.9883]], "relaxed_in": "r²SCAN", "starting_structure": "a measured one from the Crystallography Open Database"}, "ground_state": {"method": "r²SCAN", "program": "dft", "energy_above_hull_meV_per_atom": 0, "magnetic_order": "none"}, "notes_on_the_results": {"notes": ["By Löwdin's projections, Sb's valence shell holds 1.58 s and 4.02 p electrons, of which the p orbital along the axis of Vzz holds 1.34 electrons, and the two across it 1.34 each on average. These counts move charge from anions to cations, so they compare only between sites with like neighbours, and to about 0.03 electron. So small an imbalance says little about the gradient. In a few test crystals an s electron was worth about −19 mm/s of shift, and a p electron +1.", "The remaining notes are on the crystal's structure and ground state.", "At its size, the gap in r²SCAN is typically 20 to 40% too narrow, by our tests, and can be under half the real one."]}, "run_times": {"this_property": ["r²SCAN single point with electric field gradients (14 atoms, 135 k-points): 11 s on 16 vCPUs (AMD EPYC).", "r²SCAN single point (14 atoms, 135 k-points): 6 s on 16 vCPUs (AMD EPYC).", "Together these used 4.5 vCPU-minutes."]}}